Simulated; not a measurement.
{"formula": "CaPd2Ga5", "space_group": "Immm", "property": "relaxed structure and formation energy", "method": {"name": "r²SCAN", "program": "dft", "known_error": "On alloys and other crystals with few anions or none in our tests, it missed measured formation enthalpies by 0.05 eV per atom and volumes by 1.5% on average. Its competing phases and elements may have used any of our builds. Put on one zero, their energies agreed within 0.13 meV per atom in nine of ten, but about one magnetic run in fifty ended in another state."}, "notes": ["A learned potential took the relaxation's first steps, and DFT finished it. No distortion of lower symmetry was looked for, except any that an order of spins or orbitals brings, so the crystal may be unstable against one.", "The hull is built from a list of measured and predicted phases of these elements, in the same method. Most of those were relaxed by a learned potential and then loosely by DFT, which in a few left the potential's cell as it was.", "In our tests the cohesive energies of 22 transition metals missed by 0.4 eV per atom on average, and a compound carries its elements' errors in proportion.", "The states at the Fermi level are averaged over about 0.1 eV.", "A label such as Ga1 counts that element's sites, in the structure's order.", "The formation energy is relative to fcc Ca, fcc Pd (ferromagnetic in r²SCAN, unlike the real metal; the moments lower that metal by about 10 meV per Pd atom) and α-Ga.", "Our list of phases has no other structure of this formula, so none was compared."], "structure": {"cell": {"a": 3.995, "b": 7.236, "c": 9.976}, "sites": [["Ca", "2a", 0, 0, 0], ["Pd", "4j", 0.5, 0, 0.2562], ["Ga", "2d", 0.5, 0, 0.5], ["Ga", "8l", 0, 0.1933, 0.3583]], "relaxed_in": "r²SCAN", "before_relaxation": {"source": "a calculated one from the Alexandria database", "space_group": "Immm", "cell": {"a": 3.947, "b": 7.437, "c": 10.124}, "sites": [["Ca", "2a", 0, 0, 0], ["Pd", "4j", 0.5, 0, 0.2545], ["Ga", "2d", 0.5, 0, 0.5], ["Ga", "8l", 0, 0.1958, 0.3589]]}}, "values": {"formation_energy_eV_per_atom": -0.541, "energy_above_hull_meV_per_atom": 49, "cohesive_energy_eV_per_atom": 3.6, "band_gap_eV": 0.0, "states_at_fermi_level_per_eV_per_atom": 0.26, "unenhanced_sommerfeld_coefficient_mJ_per_K2_per_mol_of_atoms": 0.61, "density_g_per_cm3": 6.93, "volume_Å3_per_atom": 18.02, "magnetic_order": "none", "dimensions_of_bonding": 3, "is_polar": false, "nearest_neighbours_Å": {"Pd–Ga": 2.43, "Ca–Pd": 3.24}, "neighbours": {"Ca": "4 Pd at 3.24 Å and 10 Ga (8 at 3.30 and 2 at 3.62 Å)", "Pd": "7 Ga (1 at 2.43, 2 at 2.50 and 4 at 2.64 Å) and 2 Ca at 3.24 Å", "Ga1": "2 Pd at 2.43 Å (180° apart), 8 Ga at 2.82 Å and 2 Ca at 3.62 Å", "Ga2": "3 Pd (1 at 2.50 and 2 at 2.64 Å), 6 Ga at 2.80 to 3.06 Å and 2 Ca at 3.30 Å"}, "shortest_distances_of_other_pairs_Å": {"Ca–Ca": 3.99, "Pd–Pd": 3.99}, "lowest_mixture_of_other_formulas": [{"formula": "Ca2Pd3Ga9", "space_group": "C2/c", "share_of_atoms": 0.875, "formation_energy_eV_per_atom": -0.581, "structure_is_from": "Alexandria"}, {"formula": "PdGa", "space_group": "P2_13", "share_of_atoms": 0.125, "formation_energy_eV_per_atom": -0.656, "structure_is_from": "the Materials Project"}], "energy_above_that_mixture_meV_per_atom": 49}, "notes_on_the_results": {"notes": ["No moments survive from a start with parallel spins."]}, "run_times": {"relaxation_and_ground_state": ["The learned potential PET-MAD, first guess at the structure, which DFT may not use (8 atoms): 13 s on 4 vCPUs (AMD EPYC).", "r²SCAN single point, 4 runs (8 atoms): from 9 s (288 k-points, light settings) to 21 s (640 k-points) on 4 vCPUs (AMD EPYC), summing to 59 s.", "r²SCAN relaxation (8 atoms, 288 k-points, 6 steps): 9 s on 16 vCPUs (AMD EPYC).", "r²SCAN single point with band energies (8 atoms, 320 k-points, bands at 286 k-points): 12 s on 16 vCPUs (AMD EPYC).", "Together these used 10 vCPU-minutes."]}}